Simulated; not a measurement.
{"formula": "SrSO3", "space_group": "P2_1/m", "property": "infrared spectrum", "method": {"name": "r²SCAN, from the harmonic vibrations at Γ and the Born charges", "program": "dft", "known_error": "In our tests of r²SCAN on 200 measured infrared and Raman lines of 41 crystals, half of the frequencies were within 1.6% and nine in ten within 7%, soft ones worst, but no intensity was compared with a measurement."}, "notes": ["By symmetry, the optical modes are 9Ag + 6Bg, seen in Raman spectra alone; and 5Au + 7Bu, seen in infrared spectra alone.", "Only a few kinds of bond are examined in naming a mode's motion, so it may also stretch others.", "The lines are at their harmonic, transverse frequencies. Stability away from Γ wasn't calculated. Intensities are areas, averaged over directions and for a mole of the formula as it's written. A relative one has the largest as 100, and is null where symmetry forbids the line. Brackets give the direction of the field that is absorbed. Only the main shares of the kinetic energy are given.", "The remaining notes are on the crystal's structure and ground state.", "The gap in r²SCAN is typically 20 to 30% too narrow, by our tests."], "caution": "Some of these results are doubtful; see the notes after them.", "values": {"infrared_active_lines": 12, "strongest_line_cm-1": 907, "its_intensity_km_per_mol": 796, "total_intensity_km_per_mol": 2503, "highest_polar_longitudinal_frequency_cm-1": 1028, "lines": [{"frequency_cm-1": 100, "symmetry": "Bg", "relative_intensity": null, "raman_active": true, "kinetic_energy": "Sr 70%"}, {"frequency_cm-1": 101, "symmetry": "Ag", "relative_intensity": null, "raman_active": true, "kinetic_energy": "Sr 78%"}, {"frequency_cm-1": 127, "symmetry": "Au (∥ b)", "relative_intensity": 14, "raman_active": false, "kinetic_energy": "O 56%, Sr 31%"}, {"frequency_cm-1": 129, "symmetry": "Ag", "relative_intensity": null, "raman_active": true, "kinetic_energy": "Sr 91%"}, {"frequency_cm-1": 145, "symmetry": "Bg", "relative_intensity": null, "raman_active": true, "kinetic_energy": "O 50%, S 29%, Sr 21%", "motion": "shifts SO₃ groups"}, {"frequency_cm-1": 159, "symmetry": "Bu (⊥ b)", "relative_intensity": 19, "raman_active": false, "kinetic_energy": "Sr 47%, O 33%, S 20%"}, {"frequency_cm-1": 162, "symmetry": "Ag", "relative_intensity": null, "raman_active": true, "kinetic_energy": "O 45%, S 36%, Sr 20%", "motion": "shifts SO₃ groups"}, {"frequency_cm-1": 173, "symmetry": "Bu (⊥ b)", "relative_intensity": 20, "raman_active": false, "kinetic_energy": "Sr 46%, O 31%, S 24%"}, {"frequency_cm-1": 177, "symmetry": "Au (∥ b)", "relative_intensity": 6, "raman_active": false, "kinetic_energy": "O 76%, Sr 16%", "motion": "turns SO₃ groups"}, {"frequency_cm-1": 181, "symmetry": "Bg", "relative_intensity": null, "raman_active": true, "kinetic_energy": "O 92%", "motion": "turns SO₃ groups"}, {"frequency_cm-1": 199, "symmetry": "Ag", "relative_intensity": null, "raman_active": true, "kinetic_energy": "O 55%, S 36%", "motion": "shifts SO₃ groups"}, {"frequency_cm-1": 201, "symmetry": "Au (∥ b)", "relative_intensity": 3, "raman_active": false, "kinetic_energy": "O 95%", "motion": "turns SO₃ groups"}, {"frequency_cm-1": 221, "symmetry": "Bg", "relative_intensity": null, "raman_active": true, "kinetic_energy": "O 96%", "motion": "turns SO₃ groups"}, {"frequency_cm-1": 228, "symmetry": "Ag", "relative_intensity": null, "raman_active": true, "kinetic_energy": "O 92%", "motion": "turns SO₃ groups"}, {"frequency_cm-1": 237, "symmetry": "Bu (⊥ b)", "relative_intensity": 4, "raman_active": false, "kinetic_energy": "O 94%", "motion": "turns SO₃ groups"}, {"frequency_cm-1": 482, "symmetry": "Bg", "relative_intensity": null, "raman_active": true, "kinetic_energy": "O 88%", "motion": "bends SO₃ groups"}, {"frequency_cm-1": 486, "symmetry": "Au (∥ b)", "relative_intensity": 5, "raman_active": false, "kinetic_energy": "O 85%", "motion": "bends SO₃ groups"}, {"frequency_cm-1": 500, "symmetry": "Ag", "relative_intensity": null, "raman_active": true, "kinetic_energy": "O 88%", "motion": "bends SO₃ groups"}, {"frequency_cm-1": 511, "symmetry": "Bu (⊥ b)", "relative_intensity": 7, "raman_active": false, "kinetic_energy": "O 86%", "motion": "bends SO₃ groups"}, {"frequency_cm-1": 633, "symmetry": "Bu (⊥ b)", "relative_intensity": 14, "raman_active": false, "kinetic_energy": "O 66%, S 34%", "motion": "bends SO₃ groups"}, {"frequency_cm-1": 637, "symmetry": "Ag", "relative_intensity": null, "raman_active": true, "kinetic_energy": "O 70%, S 30%", "motion": "bends SO₃ groups"}, {"frequency_cm-1": 907, "symmetry": "Au (∥ b)", "relative_intensity": 100, "raman_active": false, "kinetic_energy": "O 59%, S 41%", "motion": "stretches S–O antisymmetrically"}, {"frequency_cm-1": 913, "symmetry": "Bu (⊥ b)", "relative_intensity": 86, "raman_active": false, "kinetic_energy": "O 62%, S 38%", "motion": "stretches S–O antisymmetrically"}, {"frequency_cm-1": 920, "symmetry": "Ag", "relative_intensity": null, "raman_active": true, "kinetic_energy": "O 65%, S 35%", "motion": "stretches S–O"}, {"frequency_cm-1": 944, "symmetry": "Bg", "relative_intensity": null, "raman_active": true, "kinetic_energy": "O 60%, S 40%", "motion": "stretches S–O antisymmetrically"}, {"frequency_cm-1": 956, "symmetry": "Bu (⊥ b)", "relative_intensity": 36, "raman_active": false, "kinetic_energy": "O 71%, S 29%", "motion": "stretches S–O"}, {"frequency_cm-1": 977, "symmetry": "Ag", "relative_intensity": null, "raman_active": true, "kinetic_energy": "O 68%, S 31%", "motion": "stretches S–O"}]}, "structure": {"cell": {"a": 4.435, "b": 5.273, "c": 6.285, "beta": 105.89}, "sites": [["Sr", "2e", 0.1583, 0.25, 0.2776], ["S", "2e", 0.4237, 0.25, 0.8285], ["O", "2e", 0.7826, 0.25, 0.8745], ["O", "4f", 0.3164, 0.0212, 0.6758]], "relaxed_in": "r²SCAN", "starting_structure": "a calculated one from the Open Quantum Materials Database"}, "ground_state": {"method": "r²SCAN", "program": "dft", "energy_above_hull_meV_per_atom": 71, "magnetic_order": "none"}, "notes_on_the_results": {"notes": ["The second strongest line, at 913 cm⁻¹, is 86% as strong as the strongest, so a small error could make them change places.", "The Born charges, as means over directions and each element's atoms, are 2.55 for Sr, 2.35 for S and −1.63 for O. A line's dipole needn't follow from the mean Born charges, since their principal values run from 1.37 to 2.85 for S and from −2.66 to −1.02 for O."]}, "run_times": {"this_property": ["r²SCAN DFPT Γ-point phonons, permittivity and Born charges with their ground state (10 atoms, 60 k-points, further k-points of its own for the field's response): 21 s on 16 vCPUs (Intel Xeon)."]}}